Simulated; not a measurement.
{"formula": "Zr2CoRhAs2", "space_group": "Pm", "property": "effective masses", "method": {"name": "r²SCAN without spin–orbit coupling or phonons, as the bare bands' conductivity masses, averaged over each edge's carriers at 300 K", "program": "The DFT code and BoltzTraP2 26.3.1", "known_error": "We have no test on the edges of a gap that may lie between d levels, whose masses depend strongly on the functional."}, "notes": ["A carrier's mass is the harmonic mean over directions.", "The distance to the next band is the least at one k-point, among the states within 0.1 eV of the edge.", "Coordinates of k are in the reciprocal axes of the conventional cell.", "The remaining notes are on the crystal's structure and ground state.", "r²SCAN puts the magnetic metals Cr, Fe and Co too low in energy beside many of their compounds, so one that has been made can seem unstable, most of all where that element is among its competing phases.", "The gap in r²SCAN is typically 20 to 30% too narrow, by our tests."], "structure": {"cell": {"a": 7.292, "b": 4.194, "c": 13.94, "beta": 99.76}, "sites": [["Zr", "1a", 0, 0, 0], ["Zr", "1a", 0.2407, 0, 0.7484], ["Zr", "1a", 0.4882, 0, 0.4875], ["Zr", "1a", 0.7518, 0, 0.2484], ["Zr", "1b", 0.2354, 0.5, 0.2462], ["Zr", "1b", 0.4805, 0.5, 0.9935], ["Zr", "1b", 0.7386, 0.5, 0.7442], ["Zr", "1b", 0.9891, 0.5, 0.4877], ["Co", "1a", 0.0563, 0, 0.1851], ["Co", "1a", 0.3007, 0, 0.9333], ["Co", "1a", 0.8042, 0, 0.4295], ["Co", "1b", 0.3013, 0.5, 0.4283], ["Rh", "1a", 0.5504, 0, 0.6795], ["Rh", "1b", 0.0519, 0.5, 0.6807], ["Rh", "1b", 0.5548, 0.5, 0.1836], ["Rh", "1b", 0.8036, 0.5, 0.9343], ["As", "1a", 0.1178, 0, 0.3688], ["As", "1a", 0.3591, 0, 0.1192], ["As", "1a", 0.6066, 0, 0.8723], ["As", "1a", 0.8626, 0, 0.6107], ["As", "1b", 0.1217, 0.5, 0.8728], ["As", "1b", 0.3608, 0.5, 0.6103], ["As", "1b", 0.6171, 0.5, 0.3726], ["As", "1b", 0.8758, 0.5, 0.1244]], "relaxed_in": "r²SCAN", "starting_structure": "a calculated one from the Open Quantum Materials Database"}, "values": {"electron_mass_mₑ": 2.6, "electron_masses_by_direction_mₑ": {"along a": 1.5, "along b": 2.4, "normal to the ab plane": 23}, "electron_density_of_states_mass_mₑ": 2.9, "effective_density_of_conduction_states_at_300_K_per_cm3": 1.3e+20, "conduction_bottom_at": "zone-boundary point k = (0.5, 0.5, −0.5)", "distance_to_the_next_conduction_band_eV": 0.17, "hole_mass_mₑ": 0.86, "hole_masses_by_direction_mₑ": {"along b": 0.55, "at 4° from a": 0.69, "at 4° from the normal to the ab plane": 4.3}, "hole_density_of_states_mass_mₑ": 1.3, "effective_density_of_valence_states_at_300_K_per_cm3": 3.7e+19, "valence_top_at": "Γ", "distance_to_the_next_valence_band_eV": 0.01}, "ground_state": {"method": "r²SCAN", "program": "dft", "energy_above_hull_meV_per_atom": 20, "magnetic_order": "none"}, "run_times": {"this_property": ["r²SCAN single point with band energies, 6 runs (24 atoms, 24 k-points): from 26 s (bands at 44 k-points) to 4.0 min (bands at 257 k-points) on 16 vCPUs, summing to 13 min.", "BoltzTraP2, band interpolation and Boltzmann transport (24 atoms, 12 bands, 718 irreducible k-points): 29 s on 4 vCPUs (AMD EPYC).", "Together these used 3.6 vCPU-hours."]}}